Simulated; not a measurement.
{"formula": "Cu2SiO3", "space_group": "Imm2", "property": "refractive index and optical absorption", "method": {"name": "r²SCAN by independent particles, moved to HSE06's gap, without excitons, local fields, phonons or spin–orbit coupling", "program": "dft", "known_error": "In our tests on 54 crystals with direct gaps over 1.2 eV, it missed the refractive index measured below the gap by 3% on average, while Abbe numbers were about a quarter too high, and absorption near the edge was often only half the measured."}, "notes": ["The onsets share the error of HSE06's gap. In our tests on 80 compounds of Cu or Ag, HSE06 missed the measured gap by 0.35 eV on average, and was usually too narrow.", "The remaining notes are on the crystal's structure and ground state.", "r²SCAN binds monovalent Cu in oxides too weakly against divalent Cu and the metal, by about 0.1 eV for each Cu atom in our test against measurement. So it makes Cu₂O unstable against CuO and Cu, though the real one is stable.", "r²SCAN puts Cu's and Ag's filled d levels too high, so such a compound's gap is typically 0.8 to 1.5 eV too narrow, and can close."], "caution": "Some of these results are doubtful; see the notes after them.", "structure": {"cell": {"a": 2.834, "b": 10.689, "c": 4.382}, "sites": [["Cu", "4d", 0, 0.278, 0], ["Si", "2a", 0, 0, 0.0418], ["O", "2b", 0, 0.5, 0.341], ["O", "4d", 0, 0.1264, 0.2458]], "relaxed_in": "r²SCAN", "starting_structure": "a guess, made by putting other elements into a known structure and scaling its cell"}, "values": {"refractive_index_at_long_wavelengths": 2.01, "electronic_permittivity": 4.04, "refractive_index_at_589_nm": 2.09, "refractive_index_at_589_nm_by_polarisation": {"along a": 2.11, "along b": 2.0, "along c": 2.15}, "birefringence_at_long_wavelengths": 0.13, "birefringence_at_589_nm": 0.151, "abbe_number": null, "onset_of_direct_absorption_at_1_per_μm_eV": 2.64, "onset_above_band_gap_eV": 0.24, "onset_of_direct_absorption_at_10_per_μm_eV": 4.42, "direct_absorption_at_589_nm_per_μm": 0, "efficiency_of_an_ideal_solar_cell_0.5_μm_thick_by_direct_absorption_percent": 8.2}, "ground_state": {"method": "r²SCAN", "program": "dft", "energy_above_hull_meV_per_atom": 231, "magnetic_order": "none"}, "notes_on_the_results": {"notes": ["Every transition is moved up by 1.49 eV, which makes the least direct gap 2.58 eV, as in HSE06. The band gap in HSE06 is 2.40 eV, and without phonons nothing is absorbed between the two.", "The transition across r²SCAN's least direct gap, at Γ, is weak: its Kane energy 2|p|²/m is 0.17 eV, as a mean over polarisations (0.52 along a, 0.00 along b and 0.00 along c). The first transition at that point whose mean Kane energy is 1 eV or more lies 2.76 eV higher.", "Some polarisation reaches 1 per μm at 2.58 eV, and at 3.05 eV all of them do, a spread of 0.47 eV. By axis, it is first reached at 2.58 eV along a, 2.73 eV along b and 3.05 eV along c.", "Up to 10 eV, the mean ε₂, smoothed, has a peak of 4.5 at 6.4 eV.", "The mean index rises by 0.0929 from 656 to 486 nm, for an Abbe number of 11.7, which doesn't count, since the crystal absorbs at or near those wavelengths.", "Sunlight (AM1.5G) offers 7.6 mA/cm² above the band gap of 2.40 eV, of which a film 500 nm thick on a mirror, with no reflection at its front, absorbs 4.3 by direct transitions. With only the radiative loss of a perfect absorber with that gap, a film's efficiency would be 8.2%. That is as uncertain as the absorption near the edge.", "The shift exceeds the gap that it corrects, so the strength of the absorption near the edge is uncertain.", "The remaining notes are on the crystal's structure and ground state.", "The crystal's relaxation moved far from the starting structure."]}, "run_times": {"this_property": ["HSE06 single point (6 atoms, 288 k-points): 13 s on 16 vCPUs (AMD EPYC).", "r²SCAN single point with independent-particle optics, 2 runs (6 atoms, 480 k-points): 14 s (1 k-point for the optics, 9 empty bands) and 1.9 min (17 empty bands) on 4 vCPUs (AMD EPYC).", "Together these used 12 vCPU-minutes."]}}